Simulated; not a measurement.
{"formula": "Cs2KGeBr5", "space_group": "Cmc2_1", "property": "orbital make-up of the electronic states", "method": {"name": "r²SCAN+rVV10, with Löwdin's projections of the states", "program": "our DFT code", "known_error": "In our tests on 61 crystals, our DFT code and VASP agreed within 0.05 eV on a centre and 1 point on a share nine times in ten, but another choice of orbitals often changes a share by 10 to 60% of itself, and typically moves a centre by 0.1 eV, or by 0.3 for an early metal's d and 0.7 for a metal's p."}, "notes": ["Our DFT code projects the states on free atoms' orbitals, made orthogonal by Löwdin's method, and our own script averages over energy, so counts and shares are approximate.", "A shell's centre is the mean energy of the middle 80% of its filled states, over all its element's atoms, and its marks are the means around their 10% and 90% points. Its count includes its share of the bonds, so a formally empty shell has one too.", "Energies are from the valence-band top, and states are counted down to −17 eV. A shell may have gaps between its marks, so its centre is a mean and needn't be a level. Weight in a distant band can pull a mark far out, and the centre too.", "The shares of the highest filled and the lowest empty state are means over any states that are degenerate with them. Those within 0.3 eV can differ, since a flatter band nearby can outweigh that state.", "The rest of the states lies in shells that aren't named, such as most elements' outer s, or in no orbital, as between the atoms. Most metals' empty p shells aren't projected on, so their neighbours' counts and shares take in part of that weight.", "The empty d shell of Cs isn't projected on, so the other atoms' shares take in part of that weight.", "These states are calculated without spin–orbit coupling, which would split Br 4p and Cs 5p.", "The remaining notes are on the crystal's structure and ground state.", "The gap of a halide in r²SCAN+rVV10 is typically 25 to 35% too narrow, by our tests."], "structure": {"cell": {"a": 5.444, "b": 18.843, "c": 12.884}, "sites": [["Cs", "4a", 0, 0.1082, 0], ["Cs", "4a", 0, 0.1372, 0.3699], ["K", "4a", 0, 0.2106, 0.6751], ["Ge", "4a", 0, 0.4634, 0.244], ["Br", "4a", 0, 0.0362, 0.7151], ["Br", "4a", 0, 0.2941, 0.0273], ["Br", "4a", 0, 0.3304, 0.3235], ["Br", "4a", 0, 0.3808, 0.6828], ["Br", "4a", 0, 0.4892, 0.9251]], "relaxed_in": "r²SCAN+rVV10", "starting_structure": "a calculated one from the Alexandria database"}, "values": {"filled_shells": {"Cs 5p": {"electrons_per_atom": 6.0, "centre_eV": -7.55, "lower_mark_eV": -7.7, "upper_mark_eV": -7.4}, "K 3p": {"electrons_per_atom": 6.0, "centre_eV": -13.06, "lower_mark_eV": -13.3, "upper_mark_eV": -13.0}, "Ge 4s": {"electrons_per_atom": 1.9, "centre_eV": -6.51, "lower_mark_eV": -9.8, "upper_mark_eV": -0.7}, "Ge 4p": {"electrons_per_atom": 1.7, "centre_eV": null, "lower_mark_eV": null, "upper_mark_eV": -1.7}, "Br 4p": {"electrons_per_atom": 5.6, "centre_eV": -2.02, "lower_mark_eV": -3.7, "upper_mark_eV": -1.1}}, "shares_within_0.3_eV_of_the_valence_band_top_percent": {"Br 4p": 63, "Ge 4s": 28, "Ge 4p": 7, "the rest": 2}, "shares_within_0.3_eV_of_the_conduction_band_bottom_percent": {"Ge 4p": 77, "Br 4p": 9, "Ge 4s": 1, "the rest": 13}, "shares_of_the_highest_filled_state_percent": {"Br 4p": 64, "Ge 4s": 31, "Ge 4p": 4, "the rest": 1}, "shares_of_the_lowest_empty_state_percent": {"Ge 4p": 80, "Br 4p": 6, "the rest": 14}}, "ground_state": {"method": "r²SCAN+rVV10", "program": "our DFT code", "energy_above_hull_meV_per_atom": 41, "magnetic_order": "none"}, "notes_on_the_results": {"notes": ["Part of Ge 4p lies far down, among the s bands, which pull its lower mark down to −14.1 eV, and can pull its centre too, which comes out at −4.42 eV, so neither is given as a value.", "The highest energy at which Cs 5p holds most of the states is −7.36 eV, with no empty range between that and the next filled states. The highest energy at which K 3p holds most of the states is −12.91 eV, and the next band begins 4.60 eV above that."]}, "run_times": {"this_property": ["Our DFT code, r²SCAN+rVV10 single point with density of states (18 atoms, 75 k-points, 605-point k-mesh for the density of states): 3.2 min on 16 vCPUs (Intel Xeon)."]}}